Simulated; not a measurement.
{"formula": "CdS", "space_group": "Fm-3m", "property": "point defect", "of": {"defect": "N on S's site"}, "method": {"name": "r²SCAN supercell at one k-point, searched from several starting structures in PBEsol, corrected for its size, and set against HSE06's band edges", "program": "VASP 6.6.1, with our DFT code for the band edges and the permittivity, and pydefect 0.10.1 for the correction", "known_error": "Twenty-four acceptors' levels were 0.26 eV from measured ones on average, and mostly too deep; formation energies were 0.5 eV off for Schottky and Frenkel pairs, nearly all in halides, and a like calculation of neutral oxygen vacancies was 0.8 eV off."}, "notes": ["N₂ is taken as no richer than at 1000 K and 1 bar, and all else is at 0 K.", "The remaining notes are on the crystal's structure and ground state.", "A real form can lie above another if it is made at high pressure or temperature. DFT can also misrank two forms, as r²SCAN puts rutile above anatase, and hcp Co above bcc."], "caution": "Some of these results are doubtful; see the notes after them.", "structure": {"cell": {"a": 5.453}, "sites": [["Cd", "4a", 0, 0, 0], ["S", "4b", 0.5, 0.5, 0.5]], "relaxed_in": "r²SCAN", "starting_structure": "a calculated one from the Materials Project"}, "values": {"host_band_gap_eV": 1.24, "stable_charges": null, "transition_levels": [{"charges": "+2/+1", "above_valence_band_eV": null, "below_conduction_band_eV": null}, {"charges": "+1/-1", "above_valence_band_eV": null, "below_conduction_band_eV": null}], "formation_energy_with_fermi_level_at_valence_band_top_eV": {"+3": 2.09, "+2": 1.61, "+1": null, "0": 3.56, "-1": 4.22}, "formation_energy_with_fermi_level_in_mid_gap_eV": null, "growth_for_these_energies": {"favours_the_defect": "most", "chemical_potentials_from_elements_at_0_K_eV": {"N": -1.03, "S": -1.46}, "in_equilibrium_with": ["elemental Cd", "N₂ gas at 1000 K and 1 bar"]}, "unpaired_electrons": {"+2": 1, "-1": 0}, "capture_of_a_carrier": {"charge_before": -1, "captures": "hole", "zero_phonon_line_eV": 0.66, "relaxation_energy_eV": 0.33, "mean_phonon_energy_meV": 15, "huang_rhys_factor": 21.8, "classical_barrier_to_nonradiative_capture_eV": 0.08, "emission_peak_if_radiative_eV": 0.33, "emission_width_at_300_K_eV": 0.31}}, "ground_state": {"method": "r²SCAN", "program": "our DFT code", "energy_above_hull_meV_per_atom": 80, "magnetic_order": "none"}, "notes_on_the_results": {"notes": ["Charges from +3 to −1 were calculated, in a supercell of 54 atoms whose images lie 11.6 Å apart. There, at one mean-value k-point, away from Γ, VASP relaxed 17 defect structures with PBEsol, and then, with r²SCAN, the best at each charge that the defect held. A relaxation stops, often at its first step in the second functional, once it is predicted to gain under 4 meV more in the first or 8 meV in the second, and that gain is counted. One that runs out of steps may have up to 50 meV left. The size correction (after Kumagai and Oba) uses a static permittivity of 29.", "Aligned by the mean electrostatic potential, HSE06's valence-band top lies 0.37 eV below r²SCAN's, and its conduction-band bottom 0.14 eV above r²SCAN's, whose gap is 0.73 eV with the supercell's settings. Unless it is said below, a deep level stays put while those edges move, so its depth changes by that edge's shift.", "The level (+1/−1) isn't given: a further electron may well be held like the one before it, but this method can't show how deeply. Whatever that state's energy, the charges +2 and 0 cross 0.98 eV above the valence-band top and 0.26 eV below the conduction-band bottom. The charge of −1 may not be stable at all, since the state at a charge of +1 may lie lower.", "At a charge of −1, it has 6 Cd at 2.35 to 2.53 Å, where S had 6 Cd at 2.73 Å. At a charge of +2, with one unpaired electron and 56% of the atoms' spin on one N, it has 1 S at 1.62 Å and 2 Cd at 2.25 Å, where S had 6 Cd at 2.73 Å (of which 4 Cd are now 3.89 to 5.28 Å away), and lies 2.8 Å off the site.", "At a charge of +3 it or the atoms near it can rearrange, but the best such structure that was found misses being stable by 0.48 eV where it comes nearest: it has 1 S at 1.56 Å and 2 Cd at 2.18 to 2.56 Å, where S had 6 Cd at 2.73 Å (of which 4 Cd are now 3.08 to 4.29 Å away), and lies 1.6 Å off the site, and one S atom has moved 1.2 Å towards the defect's site.", "At a charge of −1 the defect can capture a hole from the valence-band top, which frees 0.66 eV. The atoms then move, by 3.9 amu^½ Å in mass-weighted distance, and give 0.33 eV to phonons, so the emission peaks at 0.33 eV. Of that relaxation, 0.15 eV is the correction for the cell's size, mostly for the ions' polarisation beyond it. The motion and its forces are only those within the cell. By the forces that set off that motion, the phonons' mean energy is 15 meV, and so the Huang–Rhys factor is 22. That makes the band 0.17 eV wide at half its height in the cold, and 0.31 eV at 300 K. The two states' parabolas cross 0.08 eV up, which is the classical barrier to capture without light. Any error in HSE06's gap passes into these energies. This capture is at the level (0/−1), 0.66 eV above the valence-band top and 0.57 eV below the conduction-band bottom. That isn't among the levels above, since the state at a charge of 0 misses being stable by 0.21 eV where it comes nearest. In that state, with one unpaired electron and 65% of the atoms' spin on one N, it has 6 Cd at 2.36 to 2.73 Å, where S had 6 Cd at 2.73 Å. Stiff modes rule the phonons' mean energy, so the Huang–Rhys factor is a lower bound. In our tests in GaN, this method's emission peaks were 0.15 to 0.9 eV too low.", "At a charge of −1 at least one starting structure didn't settle, or rearranged the whole cell, and is left out.", "These further numbers aren't settled. By r²SCAN's own states, at +3, +2, +1, 0 and −1, (+2/−1) lies 0.37 eV below the conduction-band bottom, and (+2/+1) lies 0.25 eV inside the conduction band.", "There is only a bound on the energy at a charge of +1, so the levels on either side aren't settled, and nor is the energy in mid-gap.", "These numbers aren't settled, and are only for information. The charges that came out stable are +2 and −1. With the Fermi level at the valence-band top, the formation energy came out at 2.83 eV or less at a charge of +1. A bound isn't a run's energy, but that of the next charge with a weakly bound carrier added. Counted from the valence-band top, the runs put the level (+2/−1) at 0.87 eV. In mid-gap the formation energy came out at 2.84 eV.", "At a charge of +2 it has moved so far that it is really an interstitial beside a vacancy. Only the nearest neighbours are listed, so longer bonds may be left out.", "The remaining notes are on the crystal's structure and ground state.", "The crystal lies 80 meV per atom above another structure of this formula, a measured one (COD 1011054) in space group P6_3mc.", "At its size, the gap in r²SCAN is typically 20 to 40% too narrow, by our tests, and can be under half the real one."]}, "run_times": {"this_property": ["Our DFT code, r²SCAN single point (2 atoms, 6×6×6 k-mesh): 4 s on 4 vCPUs (Intel Xeon Platinum 8259CL).", "Our DFT code, HSE06 single point with band energies (2 atoms, 7×7×7 k-mesh, bands at 3 k-points): 32 s on 16 vCPUs (AMD EPYC).", "Our DFT code, r²SCAN single point with band energies (2 atoms, 432 k-points, bands at 4 k-points): 4 s on 4 vCPUs (AMD EPYC).", "Our DFT code, r²SCAN DFPT Γ-point phonons, permittivity and Born charges with their ground state (2 atoms, 7×7×7 k-mesh, further k-points of its own for the field's response): 11 s on 4 vCPUs (AMD EPYC).", "pydefect, finite-size charge corrections, 18 runs: 2 to 3 s each on 4 vCPUs (AMD EPYC), summing to 40 s.", "Its runs, timed or not, include those on the perfect crystal, and any on an element, but not those behind its hull of competing phases."]}}